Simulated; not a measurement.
{"step": "MoCp(CO)2(NO)* → Mo(CO)2(NO)* + (Cp)*", "abbreviations": {"Cp": "cyclopentadienyl, C5H5"}, "face": "Mo(321)", "about": "Part of a network of reactions for the thermal atomic layer deposition of Mo on itself. The slab was cut from the crystal at rev-vdW-DF2's lattice (a = 3.149 Å), and is 8.2 Å thick, with its lowest 45% of atoms held. It has narrow (110) terraces, between close-packed steps. In rev-vdW-DF2's tests of this slab with Cl, CO and an adatom, a finer k-mesh than the energies' moved an energy of adsorption by up to 0.02 eV (0.9%), a wider cell (where the site was the same) by 0.010 eV (0.5%), and more held layers by 0.007 eV (0.4%), where the percentages are of those energies' mean size.", "method": "Plane-wave PAW DFT in our DFT code. rev-vdW-DF2 made the structures and vibrations, from starts that learned potentials proposed, and r²SCAN+rVV10, optB88-vdW and RPBE are single points on those structures. optB88-vdW is close kin to rev-vdW-DF2, so their agreement shows little. RPBE has no dispersion, so it binds large fragments too weakly, to the slab and to each other. A star marks what is adsorbed. Energies are electronic, with no zero-point energy unless they say so. PET-MAD ran with D3 dispersion. The slab is Mo99, with its lowest 45 atoms held, in a cell of 1.67 nm² by 27.5 Å, with a dipole correction. Its k-mesh is 2×2 shifted for structures and 2×2 shifted for energies, which are extrapolated from a Gaussian smearing of 0.2 eV. Each energy had a search for lower electronic states. rev-vdW-DF2's also tested for a magnet, and the other methods have spin only where it found one. In a bond or a structure the slab's atoms are marked (s) and the layer's (l), and z is from the slab's highest atom under the layer alone. Atoms count as bonded within 1.22 times the sum of their covalent radii plus 0.1 Å, and hollows of different stacking aren't told apart. Wavenumbers are with the slab held still, so by the reduced mass the stretch of a bond to one of its atoms is too low, by up to about half where that atom is much the lighter. The layer is held still too, so the stretch of a heavy atom's bond to one of its light atoms can be several times too low. The layer's copies are spectators, and whatever the equation names is added to them. Every structure has that same count, which stay whole on the slab but are arranged anew, and its energy is taken against the layer alone, as its own search arranged it, which needn't be the lowest way. What is added can squeeze the spectators into the rest of a small cell, which can cost more than on a wide face at this coverage. Only a metal atom that is added, bare or in a complex, may bond to spectators, and not if one of its ligands is their like. Any other bond to one counts as another species, and so as another step. Whether such a layer would form, or last at a process's temperature, isn't tested here. Each reactant and product is at its lowest found, in a cell of its own with the whole layer. But MoCp(CO)2(NO)* was sought by landing the free molecule, so a lower form may lie behind a barrier. A path may pass through such a form, and the values still count from the given one.", "the_layer_alone_in_rev-vdW-DF2": {"copies_by_their_bonds": {"N to 3 Mo": 18}}, "search": "The learned potential PET-MAD began 64 scans, tried tops in 64 further arrangements of the spectators, and refined the lowest. Another search began from a low pose of MoCp(CO)2(NO)* that DFT had relaxed. DFT tried only the lowest few paths, and a lower one may exist. Moves between sites, of the spectators too, are taken to be faster than the step.", "known_errors": ["Against 15 barriers of small molecules on Ru, Rh, Ir and NiAl, derived from measurements (three are those of functionals that match molecular beams, one of them RPBE), the mean absolute error was 0.41 eV (46% of the mean size) in rev-vdW-DF2, 0.50 (55%) in r²SCAN+rVV10, 0.35 (39%) in optB88-vdW and 0.16 (18%) in RPBE. On average rev-vdW-DF2 put the 7 from the gas 0.56 eV (77%) too low, the 5 splittings on the surface 0.29 eV (31%) too low and the 3 recombinations 0.28 eV (22%) too high. In rev-vdW-DF2, 29 differences between them of over 0.2 eV (0.87 on average) were 58% off, and 86% had the right sign. So rev-vdW-DF2 missed our pass mark (0.2 eV and 25%, with differences under 50% off and 85% right in sign). RPBE met it. Trends between faces are barely tested. No measured case had a halogen, a precursor or a large ligand, or was on Mo or a silicide.", "In all 26 whole reactions that were checked against tabulated enthalpies (of metal halides, carbonyls and RuO₄), all four methods put the way from the gaseous precursor to the film too far uphill, by a mean 1.6 to 1.9 eV a molecule (47% to 57% of the mean size). Their spread doesn't show this error, and how it's shared among the steps is unknown.", "That check is of clean faces. Among spectators only two values were checked, water's binding among O on Ru and CO's barrier to burning among O on Rh (with 0.44 of a layer, against the measured 0.5), and the mean absolute error was 0.18 eV (20% of the mean size) in rev-vdW-DF2, 0.33 (37%) in r²SCAN+rVV10, 0.18 (21%) in optB88-vdW and 0.27 (30%) in RPBE. These are too few for a pass.", "A lower arrangement may exist. A fragment that is no step's reactant has seldom had such a start.", "Of 161 random states and tops on covered faces, a search twice as long from another seed found one lower by over 0.1 eV for 29 (18%), by 1.12 eV at most, and only a higher one for 25. It found one for 1 of the 2 that had none.", "In 14 random cases with no spin in the narrower cells, VASP's r²SCAN+rVV10 gave the saddles' heights over their two ends within 0.008 eV of this program's on average (1.0% of their mean size), and 0.04 eV at worst."], "outcome": "On the lowest proposed path DFT couldn't converge this step's saddle, so the barrier is only an estimate, which may be too high or too low. The top is no stationary point: DFT relaxed it with its reacting coordinates held where PET-MAD's path was highest, and with springs on any other bond within the adsorbate that was about to part. ", "entrance": "PET-MAD pressed the molecule through the layer onto the slab and lifted it off in several ways, and DFT relaxed only the highest point of the lowest one or two, with the height of its centre held and springs that keep its bonds from stretching far, which can raise it. A point whose layer then moved by over 0.8 Å is passed over, so the easiest way in may be lower. It lay 4.2 Å from the slab, and at -0.37 eV against the free molecule in rev-vdW-DF2. So no clear barrier over the gas was seen, but the potential may hide one further in.", "in_rev-vdW-DF2": {"apart": {"MoCp(CO)2(NO)*": "Mo to 1 Mo; O to 1 Mo (×2); N to 1 Mo"}, "at_the_top": {"bonds_to_the_slab_Å": {"Mo1–Mo(s)": [2.77, 2.77, 2.82, 2.97, 3.27, 3.3], "C12–Mo(s)": [2.21], "O13–Mo(s)": [2.28, 2.28], "C14–Mo(s)": [2.22, 2.25, 2.26, 2.28], "O15–Mo(s)": [2.19, 2.25, 2.29], "N16–Mo(s)": [2.12, 2.19, 2.21], "O17–Mo(s)": [2.04, 2.42]}, "own_bonds_Å": {"C2–C4": 1.41, "C4–C6": 1.42, "C6–C8": 1.4, "C2–C10": 1.43, "C8–C10": 1.43, "Mo1–C12": 1.95, "C12–O13": 1.27, "Mo1–C14": 2.05, "C14–O15": 1.4, "Mo1–N16": 2.13, "N16–O17": 1.48}, "bader_charge_e": -3.44, "bader_charges_e": {"Mo1": 1.0, "C2": -0.1, "C4": -0.1, "C6": -0.07, "C8": -0.04, "C10": -0.14, "C12": 0.09, "O13": -1.14, "C14": -0.46, "O15": -1.05, "N16": -0.79, "O17": -0.64}, "work_function_eV": {"the_layer_alone": 2.89, "with_it": 4.32}, "wavenumbers_cm-1": "56i 41 59 88 114 130 137 139 169 186 205 249 251 340 360 369 394 402 424 444 463 513 522 538 586 589 629 641 682 690 770 776 803 829 925 975 988 993 1014 1116 1234 1249 1256 1329 1405 1423 3037 3070 3103 3126 3131", "to_the_nearest_spectators_Å": ["C2–H(l) 2.14", "C4–H(l) 2.57", "O17–N(l) 2.66"]}}, "notes": ["MoCp(CO)2(NO)* is bound differently on the clean face (Mo to 5 Mo; C to 3 Mo; O to 2 Mo (×3); C to 4 Mo; N to 3 Mo), so the two faces' values are of unlike states.", "The clean face's top is no saddle."], "doubts": ["Some of these results are doubtful; see the notes after them."], "notes_on_the_results": {"doubts": ["MoCp(CO)2(NO)*, with the layer, moves an atom of the slab by about 0.78 Å, so it doesn't simply lie on the face as that was cut.", "In rev-vdW-DF2 3 of 5 starts of MoCp(CO)2(NO)* didn't stay as they were. The lowest of those became MoCpCN(CO)* + 2 O*, 4.88 eV below the given state, which may be short-lived.", "On PET-MAD 6 of 56 starts of MoCp(CO)2(NO)* broke up, so it may split where it reaches the slab, as most of those starts put it in a ready hole in the layer. Its state is only the lowest that stayed whole.", "On PET-MAD 11 of 64 starts of MoCp(CO)2(NO)* on the clean face broke up, so it may split as it lands. Its state is only the lowest that stayed whole."]}, "run_times": ["a search for a fragment's layers with the learned potential PET-MAD (171 atoms): 4,834 s on 16 vCPUs (Intel Xeon).", "anneals by molecular dynamics, and relaxations with a learned potential, and not DFT (135 atoms): 93 s on one shared H100.", "relaxations with a learned potential, and not DFT (135 atoms): 2 s on one shared H100.", "rev-vdW-DF2 relaxation of a slab in our DFT code, 4 runs (135 atoms): 174 to 371 s each on 16 vCPUs (AMD EPYC, Intel Xeon).", "rev-vdW-DF2 single point on a slab in our DFT code, with a search for lower electronic states, 4 runs (135 to 152 atoms): 76 to 1,345 s each on 16 vCPUs (AMD EPYC, Intel Xeon).", "a search for a fragment's poses with the learned potential PET-MAD (116 atoms): 891 s on 16 vCPUs (AMD EPYC).", "a search for a step's saddles with the learned potential PET-MAD, 3 runs (116 to 152 atoms): 4,855 to 8,690 s each on 16 vCPUs (AMD EPYC).", "a search for a fragment's poses among spectators with the learned potential PET-MAD (152 atoms): 2,488 s on 16 vCPUs (AMD EPYC).", "rev-vdW-DF2 search for a saddle and its ends in our DFT code, with the learned potential PET-MAD choosing the steps, 2 runs (152 atoms): 2,538 to 17,624 s each on 16 vCPUs (AMD EPYC, Intel Xeon).", "r²SCAN+rVV10 single point on a slab in our DFT code, with a search for lower electronic states, 2 runs (135 to 152 atoms): 510 to 942 s each on 16 vCPUs (Intel Xeon).", "optB88-vdW single point on a slab in our DFT code, with a search for lower electronic states, 2 runs (135 to 152 atoms): 135 to 342 s each on 16 vCPUs (Intel Xeon).", "RPBE single point on a slab in our DFT code, with a search for lower electronic states, 2 runs (135 to 152 atoms): 99 to 127 s each on 16 vCPUs (Intel Xeon).", "rev-vdW-DF2 force constants of an adsorbate by finite differences in our DFT code, 3 runs (152 atoms): 1,569 to 2,780 s each on 16 vCPUs (AMD EPYC, Intel Xeon)."]}